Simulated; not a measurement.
{"formula": "Ba3Ta2VO9", "space_group": "P-3m1", "property": "refractive index and optical absorption", "method": {"name": "r²SCAN+U by independent particles, moved to HSE06's gap, without excitons, local fields, phonons or spin–orbit coupling", "program": "dft", "known_error": "We have no test on magnets, and in our tests on 54 other crystals with direct gaps over 1.2 eV, it missed the refractive index measured below the gap by 3% on average."}, "notes": ["In a magnet one shift for all transitions is crude, and those within an ion's own shell, which colour many such crystals, are missing.", "HSE06 can hold up moments and open a false gap in a compound that is really a metal, as many with one d electron or a mixed valence are.", "The onsets share the error of HSE06's gap. In our tests on seven magnetic oxides of Ti or V, HSE06's gap was 0.9 to 2.2 eV wider than the measured one.", "The remaining notes are on the crystal's structure and ground state.", "In our tests on oxides, the gap in r²SCAN with a U missed measured ones by 0.5 eV on average, and was about as often too wide as too narrow.", "r²SCAN+U can choose the wrong magnetic order, or give one to a crystal that really has none."], "caution": "Some of these results are doubtful; see the notes after them.", "structure": {"cell": {"a": 5.782, "c": 7.11}, "sites": [["Ba", "1a", 0, 0, 0], ["Ba", "2d", "1/3", "2/3", 0.3376], ["Ta", "2d", "1/3", "2/3", 0.8248], ["V", "1b", 0, 0, 0.5], ["O", "3e", 0.5, 0, 0], ["O", "6i", 0.1719, 0.8281, 0.6756]], "relaxed_in": "r²SCAN+U (U = 1 eV on V)", "starting_structure": "a calculated one from the Alexandria database"}, "values": {"refractive_index_at_long_wavelengths": 2.31, "electronic_permittivity": 5.32, "refractive_index_at_589_nm": 2.65, "refractive_index_at_589_nm_by_polarisation": {"across c": 2.61, "along c": 2.72}, "birefringence_at_long_wavelengths": 0.038, "birefringence_at_589_nm": 0.173, "abbe_number": null, "onset_of_direct_absorption_at_1_per_μm_eV": 2.38, "onset_above_band_gap_eV": 0.43, "onset_of_direct_absorption_at_10_per_μm_eV": 2.48, "direct_absorption_at_589_nm_per_μm": 0, "efficiency_of_an_ideal_solar_cell_0.5_μm_thick_by_direct_absorption_percent": 12.5}, "ground_state": {"method": "r²SCAN+U", "program": "dft", "energy_above_hull_meV_per_atom": 0, "magnetic_order": "antiferromagnetic"}, "notes_on_the_results": {"notes": ["Every transition is moved up by 0.66 eV, which makes the least direct gap 2.19 eV, as in HSE06. The band gap in HSE06 is 1.95 eV, and without phonons nothing is absorbed between the two.", "The transition across r²SCAN+U's least direct gap is forbidden or nearly so: its Kane energy 2|p|²/m is under 0.01 eV. No transition at that point up to 3.0 eV higher has a mean Kane energy of 1 eV.", "Some polarisation reaches 1 per μm at 2.36 eV, and at 2.45 eV all of them do, a spread of 0.10 eV. By axis, it is first reached at 2.39 eV across c and 2.36 eV along c.", "Up to 9 eV, the mean ε₂, smoothed, has peaks of 8.1 at 2.6 eV and 5.5 at 7.1 eV.", "The mean index rises by 1.1937 from 656 to 486 nm, for an Abbe number of 1.4, which doesn't count, since the crystal absorbs at or near those wavelengths.", "Sunlight (AM1.5G) offers 15.7 mA/cm² above the band gap of 1.95 eV, of which a film 500 nm thick on a mirror, with no reflection at its front, absorbs 8.3 by direct transitions. With only the radiative loss of a perfect absorber with that gap, a film's efficiency would be 12.5%.", "The order of its spins splits polarisations that the given structure makes alike, so the spread of the onsets is unsure, and the birefringence may owe something to that order.", "The remaining notes are on the crystal's structure and ground state.", "A non-collinear magnetic order, of which none was calculated, is likely to be lower."]}, "run_times": {"this_property": ["HSE06 single point with band energies (30 atoms, 18 k-points, bands at 9 k-points, spin-polarised): 76 s on 16 vCPUs (AMD EPYC).", "r²SCAN+U single point with independent-particle optics, 2 runs (30 atoms, 96 k-points, spin-polarised): 66 s (1 k-point for the optics, 103 empty bands) and 45 min (149 empty bands) on 16 vCPUs (AMD EPYC).", "Together these used 13 vCPU-hours."]}}